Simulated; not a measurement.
{"title": "On HfF₄(100), one Hf atom takes 2 THF", "sort": "ligand addition", "process": "A model of a step in thermal atomic layer etching. Materials and reagents are varied systematically, so this pair needn't be a known or workable etch.", "surface": "HfF₄(100). The reacting atom is one of the top Hf atoms, chosen for its low coordination. It starts with 6 F as neighbours, of which 1 F is terminal.", "notation": "Each energy is that of its equation's right side less the left, so it's negative where energy is released. What isn't in square brackets is a gas. THF is tetrahydrofuran.", "series": [{"series": "On fluorides and fluorinated surfaces, a metal atom takes 2 THF", "what_changes": "the surface", "here": "HfF₄(100)"}, {"series": "On HfF₄(100), one Hf atom takes 2 of a neutral base", "what_changes": "the ligand", "here": "THF"}, {"series": "On HfF₄(100), one Hf atom takes one THF after another", "what_changes": "their number", "here": 2}], "method": {"slab": "The slab was cut from the crystal, at r²SCAN+rVV10's lattice, as a stoichiometric and nonpolar one whose ending the learned potential PET-MAD chose. Both its sides were relaxed in r²SCAN+rVV10 before its lowest atoms were held. For this record DFT relaxed all but the 54 held atoms of the slab's 160 (Hf₃₂F₁₂₈), in a periodic cell of 12.51 by 12.51 Å at 104° (1.52 nm²) that is 32.5 Å high.", "dft": "Plane-wave PAW DFT in our DFT code, with a cutoff of 570 eV (around which the plane waves fade out), the Γ point alone, Gaussian smearing of 0.02 eV and a dipole correction. Each gas is one molecule in a box, at the same cutoff. Structures were converged on r²SCAN+rVV10's own forces, to 0.03 eV/Å unless a doubt says otherwise, by our optimiser, in which a learned potential only chooses the next point. Each energy is then a single point with a search for lower electronic states, magnetic ones included. The values in HSE06-D3(BJ), rev-vdW-DF2, RPBE and ωB97M-V are such single points on r²SCAN+rVV10's structures, and not those methods' own minima or saddles. RPBE has no dispersion term, so can put a state that dispersion binds, as it does a large adsorbed molecule, far too high.", "search": "Each changed surface was searched with the potential PET-MAD-S 1.6, learned from r²SCAN without spin, with D3(BJ) added, in 144 to 480 relaxations from random starts, short hot dynamics, ligands placed anew and hops of anions. Only forms in which every ligand is whole and bonded to the reacting atom, and no other metal atom has moved by over 1.6 Å, were counted. Those counts include a deeper search, from new starts and with more moves of anions, for the surface with 2 THF on its Hf atom and the surface without its Hf atom and 4 F. The vacancy was also searched without the limit on moves, which gained 0.1 eV at most. Molecules' shapes and spins were searched with the learned potential OrbMol-v2. DFT relaxed the lowest one or few of each, and its own lowest is given. A lower form may exist.", "crystal": "The bulk crystal is HfF₄ in the space group C2/c, relaxed in r²SCAN+rVV10, with a 3×3×4 mesh of k-points."}, "known_errors": ["This sort of step hasn't been checked against measurements on surfaces.", "A search with twice the effort and another seed led DFT to a form of one of the changed surfaces over 0.1 eV lower in 11 of 46 repeated cases (by up to 1.33 eV). Those repeats were made without any deeper search. On halides, slabs with 1.5 to 2.1 times the atoms changed 12 cases' energies by 0.076 eV on average (2.1% of their mean size), and by at most 0.22. VASP, on the same structures and where it found the same total moments, changed 26 cases' energies by 0.035 eV on average (1.3% of their mean size), and by at most 0.18. A finer k-mesh changed 24 cases' energies by 0.007 eV on average (0.2% of their mean size), and by at most 0.08.", "With two or more ligands on the atom, one search alone can miss a far lower form. ", "Molecules and crystals passed our check of the changes between like cases, against measured or tabulated enthalpies, which include the vibrations that these energies lack. r²SCAN+rVV10's mean errors, with their shares of the enthalpies' mean size, were 0.17 eV (5%) for 19 sublimations of halides, 0.10 eV (9%) for 13 gaseous dimers and adducts, 0.31 eV (33%) for 9 gas reactions that each exchange two to four F for Cl (half of it from InF₃ alone) and 0.33 eV (35%) for 4 reactions that form gaseous acetylacetonates. In the first two groups its values mostly lie above the enthalpies. On r²SCAN+rVV10's structures the four shares were 4, 8, 50 and 52% in HSE06-D3(BJ); 11, 10, 39 and 46% in rev-vdW-DF2; 43, 42, 41 and 53% in RPBE; 4, 5, 35 and 24% in ωB97M-V.", "Energies are electronic ones, extrapolated to no smearing, with no zero-point, thermal or entropy terms and no spin–orbit coupling. They hold for this slab and coverage, and the slab's size wasn't varied for this case.", "These are differences between minima. No barrier was calculated, nor any decomposition of the ligands, and each gas is the one written molecule, though some would condense or form larger ones."], "values": [{"quantity": "energy to take up the last ligand", "definition": "[the surface with 1 THF on its Hf atom] + THF → [the surface with 2 THF on its Hf atom]", "eV": {"r²SCAN+rVV10": -1.07, "HSE06-D3(BJ)": -0.84, "rev-vdW-DF2": -0.81, "RPBE": 0.39, "ωB97M-V": -1.12}, "agreement": "The 4 methods with dispersion agree on the sign, and span 0.31 eV, or 29% of r²SCAN+rVV10's value. RPBE, without dispersion, has the opposite sign to r²SCAN+rVV10."}, {"quantity": "energy for the atom to leave with its ligands", "definition": "[the surface with 2 THF on its Hf atom] → [the surface without its Hf atom and 4 F] + HfF₄(THF)₂", "eV": {"r²SCAN+rVV10": 4.42, "HSE06-D3(BJ)": 3.87, "rev-vdW-DF2": 3.25, "RPBE": -0.07, "ωB97M-V": 4.53}, "agreement": "The 4 methods with dispersion agree on the sign, and span 1.28 eV, or 29% of r²SCAN+rVV10's value. RPBE, without dispersion, has the opposite sign to r²SCAN+rVV10."}, {"quantity": "energy for the atom to leave as its plain halide", "definition": "[the starting surface] → [the surface without its Hf atom and 4 F] + HfF₄", "eV": {"r²SCAN+rVV10": 3.65, "HSE06-D3(BJ)": 3.23, "rev-vdW-DF2": 2.69, "RPBE": 0.81, "ωB97M-V": 3.69}, "agreement": "The 4 methods with dispersion agree on the sign, and span 1.00 eV, or 27% of r²SCAN+rVV10's value. RPBE, without dispersion, has the same sign as r²SCAN+rVV10."}, {"quantity": "energy of the whole removal from this site", "definition": "[the starting surface] + 2 THF → [the surface without its Hf atom and 4 F] + HfF₄(THF)₂", "eV": {"r²SCAN+rVV10": 1.57, "HSE06-D3(BJ)": 1.43, "rev-vdW-DF2": 0.96, "RPBE": -0.02, "ωB97M-V": 1.61}, "agreement": "The 4 methods with dispersion agree on the sign, and span 0.65 eV, or 41% of r²SCAN+rVV10's value."}, {"quantity": "energy of the whole removal from the bulk crystal", "definition": "[one Hf atom's share of the bulk crystal] + 2 THF → HfF₄(THF)₂", "eV": {"r²SCAN+rVV10": 0.65, "HSE06-D3(BJ)": 0.59, "rev-vdW-DF2": 0.25, "RPBE": -0.34, "ωB97M-V": 0.69}, "agreement": "The 4 methods with dispersion agree on the sign, and span 0.44 eV, or 68% of r²SCAN+rVV10's value. RPBE, without dispersion, has the opposite sign to r²SCAN+rVV10."}], "states": {"about": "All of these are r²SCAN+rVV10's, unless a key names another method. An atom's number is its place in the cell, and a bonded neighbour is any atom within about 1.3 times the sum of the covalent radii. A slab's gap and edges are those of the whole thin slab at its k-points, surface states and underside included, so they aren't the material's own. Where a molecule has no bound empty level, its LUMO is a state of its box. The dipole is the whole cell's, and is positive where its positive end is on top. Numbers differ from state to state. Positions are those of the reacting atom, its ligands and their bonded neighbours, or of the atoms around a vacancy, with the vacuum along +z.", "each": [{"state": "the starting surface", "formula": "Hf₃₂F₁₂₈", "bonded_neighbours_Å": {"Hf30": "F148 1.87, F128 2.01, F134 2.02, F117 2.02, F139 2.04, F109 2.11"}, "bonds_that_tie_it_to_the_surface_Å": {"Hf30": [2.01, 2.02, 2.02, 2.04, 2.11]}, "bader_charges_e": {"Hf30": 2.91}, "gap_eV": {"r²SCAN+rVV10": 6.05, "HSE06-D3(BJ)": 7.61}, "band_edges_from_the_vacuum_eV": {"r²SCAN+rVV10": {"highest_filled": -10.83, "lowest_empty": -4.78}, "HSE06-D3(BJ)": {"highest_filled": -11.99, "lowest_empty": -4.38}}, "dipole_e_Å": 0.0, "positions_Å": "Hf30 4.20 6.51 17.83; F109 5.38 6.00 16.17; F117 4.10 4.52 18.15; F128 5.95 7.34 18.35; F134 3.69 8.34 17.14; F139 2.76 6.08 16.46; F148 3.32 6.80 19.46"}, {"state": "the surface with 1 THF on its Hf atom", "formula": "Hf₃₂C₄H₈OF₁₂₈", "other_starts_relaxed_by_dft_lie_higher_by_eV": [0.02, 0.07, 0.28], "bonded_neighbours_Å": {"Hf30": "F148 1.88, F134 2.07, F128 2.07, F117 2.07, F139 2.10, F109 2.12, O161 2.19"}, "bonds_that_tie_it_to_the_surface_Å": {"Hf30": [2.07, 2.07, 2.07, 2.1, 2.12]}, "ligands'_bonds_to_metal_atoms_Å": ["THF: O161–Hf30 2.19"], "rise_from_its_starting_place_Å": 0.09, "bader_charges_e": {"Hf30": 2.91, "O161": -1.11, "sum over the ligands": 0.13}, "gap_eV": {"r²SCAN+rVV10": 4.36, "HSE06-D3(BJ)": 5.68}, "dipole_e_Å": 0.83}, {"state": "the surface with 2 THF on its Hf atom", "formula": "Hf₃₂C₈H₁₆O₂F₁₂₈", "other_starts_relaxed_by_dft_lie_higher_by_eV": [0.05, 0.08, 0.12], "bonded_neighbours_Å": {"Hf30": "F148 1.91, F134 2.06, F117 2.11, F128 2.16, F139 2.17, F109 2.18, O161 2.22, O174 2.26"}, "bonds_that_tie_it_to_the_surface_Å": {"Hf30": [2.06, 2.11, 2.16, 2.17, 2.18]}, "ligands'_bonds_to_metal_atoms_Å": ["THF: O161–Hf30 2.22", "THF: O174–Hf30 2.26"], "rise_from_its_starting_place_Å": 0.18, "bader_charges_e": {"Hf30": 2.92, "O161": -1.11, "O174": -1.1, "sum over the ligands": 0.23}, "gap_eV": {"r²SCAN+rVV10": 4.12, "HSE06-D3(BJ)": 5.42}, "band_edges_from_the_vacuum_eV": {"r²SCAN+rVV10": {"highest_filled": -7.17, "lowest_empty": -3.05}, "HSE06-D3(BJ)": {"highest_filled": -8.04, "lowest_empty": -2.62}}, "dipole_e_Å": 1.46, "positions_Å": "Hf30 4.11 6.53 18.01; F109 5.50 5.92 16.45; F117 3.92 4.43 18.03; F128 5.84 7.83 18.07; F134 3.56 8.32 17.15; F139 3.00 6.07 16.20; F148 2.32 6.31 18.62; O161 5.50 5.70 19.54; C162 4.94 5.07 20.75; C163 5.92 3.97 21.11; C164 7.25 4.52 20.59; C165 6.84 5.15 19.28; H166 4.89 5.85 21.51; H167 3.94 4.71 20.52; H168 5.93 3.78 22.18; H169 5.67 3.05 20.59; H170 8.00 3.75 20.43; H171 7.65 5.29 21.25; H172 6.74 4.41 18.48; H173 7.47 5.98 18.96; O174 3.87 7.74 19.91; C175 4.91 8.53 20.58; C176 4.36 8.78 21.97; C177 2.87 8.96 21.69; C178 2.60 7.90 20.64; H179 5.83 7.95 20.56; H180 5.05 9.45 20.02; H181 4.82 9.66 22.42; H182 4.54 7.92 22.62; H183 2.68 9.95 21.27; H184 2.25 8.82 22.57; H185 2.36 6.93 21.07; H186 1.83 8.18 19.93"}, {"state": "THF", "formula": "C₄H₈O", "bader_charges_e": {"O1": -1.09}}, {"state": "the surface without its Hf atom and 4 F", "formula": "Hf₃₁F₁₂₄", "other_starts_relaxed_by_dft_lie_higher_by_eV": [0.05, 0.13, 0.31], "bonded_neighbours_Å": {"F136": "Hf30 1.91", "F115": "Hf24 1.88", "Hf21": "F126 1.88, F138 1.89, F108 2.01, F109 2.11, F125 2.13, F112 2.14", "Hf24": "F115 1.88, F140 1.89, F141 2.03, F116 2.07, F121 2.11, F130 2.13", "Hf29": "F143 1.86, F129 2.03, F123 2.05, F128 2.06, F127 2.06, F137 2.08", "Hf22": "F52 2.02, F50 2.03, F112 2.04, F53 2.04, F45 2.08, F118 2.08, F111 2.09", "F126": "Hf21 1.88", "Hf25": "F139 1.88, F131 1.91, F122 2.13, F141 2.14, F117 2.15, F114 2.16, F108 2.20"}, "gap_eV": {"r²SCAN+rVV10": 5.8, "HSE06-D3(BJ)": 7.39}, "dipole_e_Å": -0.1, "positions_Å": "Hf21 -1.84 -3.47 17.81; Hf22 -2.16 -6.42 15.01; Hf24 2.93 2.53 17.92; Hf25 -0.41 0.39 17.89; Hf29 2.57 10.26 16.90; F115 2.97 4.06 19.01; F126 -1.27 -4.56 19.22; F136 2.88 6.15 16.21"}, {"state": "HfF₄(THF)₂", "formula": "HfC₈H₁₆O₂F₄", "other_starts_relaxed_by_dft_lie_higher_by_eV": [0.07], "bonded_neighbours_Å": {"Hf1": "F4 1.92, F2 1.92, F5 1.95, F3 1.95, O19 2.29, O6 2.29"}, "bader_charges_e": {"Hf1": 2.83, "F2": -0.73, "F3": -0.75, "F4": -0.73, "F5": -0.75, "O6": -1.12, "O19": -1.12}, "homo_lumo_gap_eV": {"r²SCAN+rVV10": 6.74, "HSE06-D3(BJ)": 7.27}, "positions_Å": "Hf1 11.61 10.15 8.35; F2 10.93 11.41 7.06; F3 10.59 10.71 9.91; F4 13.32 10.94 8.70; F5 12.16 8.68 7.20; O6 9.62 9.05 8.03; C7 9.40 8.02 7.02; C8 7.91 7.81 7.02; C9 7.39 9.22 7.28; C10 8.37 9.74 8.31; H11 9.76 8.40 6.06; H12 10.00 7.16 7.30; H13 7.62 7.14 7.84; H14 7.55 7.38 6.09; H15 6.36 9.25 7.64; H16 7.45 9.81 6.36; H17 8.55 10.81 8.25; H18 8.08 9.49 9.33; O19 12.22 8.57 9.88; C20 13.42 7.76 9.65; C21 13.99 7.49 11.03; C22 12.74 7.51 11.91; C23 11.96 8.66 11.31; H24 13.09 6.86 9.14; H25 14.08 8.33 8.99; H26 14.53 6.55 11.06; H27 14.67 8.29 11.32; H28 12.96 7.66 12.96; H29 12.18 6.57 11.80; H30 12.32 9.63 11.67; H31 10.88 8.61 11.45"}, {"state": "HfF₄", "formula": "HfF₄", "bonded_neighbours_Å": {"Hf1": "F5 1.89, F2 1.89, F4 1.89, F3 1.89"}, "bader_charges_e": {"Hf1": 2.78, "F5": -0.69}}]}, "run_times": ["r²SCAN+rVV10 relaxation in our DFT code, with the learned potential PET-MAD choosing the steps, 17 runs (155 to 186 atoms): 59 to 397 s each on 16 vCPUs (AMD EPYC, Intel Xeon).", "r²SCAN+rVV10 single point in our DFT code, with a search for lower electronic states, 17 runs (155 to 186 atoms): 144 to 518 s each on 16 vCPUs (AMD EPYC, AMD EPYC 9755, Intel Xeon).", "search for low forms with the learned potential PET-MAD and D3(BJ), 5 runs (155 to 186 atoms): 2,239 to 5,680 s each on 16 vCPUs (AMD EPYC, Intel Xeon).", "search for low forms with the learned potential PET-MAD and D3(BJ), 3 runs (155 to 160 atoms): 2,916 to 3,122 s each on 32 vCPUs (AMD EPYC).", "rev-vdW-DF2 single point in our DFT code, with a search for lower electronic states, 5 runs (155 to 186 atoms): 68 to 193 s each on 16 vCPUs (AMD EPYC, AMD EPYC 9755).", "RPBE single point in our DFT code, with a search for lower electronic states, 5 runs (155 to 186 atoms): 55 to 310 s each on 16 vCPUs (AMD EPYC, AMD EPYC 9755, Intel Xeon).", "HSE06-D3(BJ) single point in our DFT code, with a search for lower electronic states, 2 runs (155 to 160 atoms): 26 to 29 s each on one H200.", "ωB97M-V single point in our DFT code, with a search for lower electronic states, 2 runs (155 to 160 atoms): 72 to 75 s each on one H200.", "HSE06-D3(BJ) single point in our DFT code, with a search for lower electronic states, 3 runs (155 to 186 atoms): 26 to 29 s each on one H100.", "ωB97M-V single point in our DFT code, with a search for lower electronic states, 3 runs (155 to 186 atoms): 77 to 92 s each on one H100.", "search for a molecule's low forms with the learned potential OrbMol-v2, 3 runs (5 to 31 atoms): 16 to 235 s each on 8 vCPUs (AMD EPYC, Intel Xeon).", "r²SCAN+rVV10 relaxation of a molecule in our DFT code, with the learned potential OrbMol-v2 choosing the steps, 4 runs (5 to 31 atoms): 16 to 116 s each on 16 vCPUs (AMD EPYC).", "r²SCAN+rVV10 single point of a molecule in our DFT code, with a search for lower electronic states, 2 runs (5 to 13 atoms): 41 to 57 s each on 8 vCPUs (AMD EPYC).", "rev-vdW-DF2 single point of a molecule in our DFT code, with a search for lower electronic states, 2 runs (5 to 13 atoms): 22 to 26 s each on 8 vCPUs (AMD EPYC).", "RPBE single point of a molecule in our DFT code, with a search for lower electronic states, 2 runs (5 to 13 atoms): 11 to 13 s each on 8 vCPUs (AMD EPYC).", "HSE06-D3(BJ) single point of a molecule in our DFT code, with a search for lower electronic states (13 atoms): 38 s on 8 vCPUs (AMD EPYC).", "a run of our DFT code that needed more memory (13 atoms): 41 s on 8 vCPUs (AMD EPYC).", "ωB97M-V single point of a molecule in our DFT code, with a search for lower electronic states (13 atoms): 18 s on one H200.", "r²SCAN+rVV10 single point of a molecule in our DFT code, with a search for lower electronic states, 2 runs (31 atoms): 102 to 174 s each on 16 vCPUs (Intel Xeon).", "rev-vdW-DF2 single point of a molecule in our DFT code, with a search for lower electronic states (31 atoms): 89 s on 16 vCPUs (Intel Xeon).", "RPBE single point of a molecule in our DFT code, with a search for lower electronic states (31 atoms): 155 s on 16 vCPUs (Intel Xeon).", "HSE06-D3(BJ) single point of a molecule in our DFT code, with a search for lower electronic states (31 atoms): 12 s on one H100.", "ωB97M-V single point of a molecule in our DFT code, with a search for lower electronic states, 2 runs (5 to 31 atoms): 17 to 35 s each on one H100.", "HSE06-D3(BJ) single point of a molecule in our DFT code, with a search for lower electronic states (5 atoms): 11 s on one H200.", "r²SCAN+rVV10 single point of the bulk crystal in our DFT code, with a search for lower electronic states (30 atoms): 32 s on 16 vCPUs (AMD EPYC).", "rev-vdW-DF2 single point of the bulk crystal in our DFT code, with a search for lower electronic states (30 atoms): 13 s on 16 vCPUs (AMD EPYC).", "RPBE single point of the bulk crystal in our DFT code, with a search for lower electronic states (30 atoms): 12 s on 16 vCPUs (AMD EPYC).", "HSE06-D3(BJ) single point of the bulk crystal in our DFT code, with a search for lower electronic states (30 atoms): 26 s on one H200.", "ωB97M-V single point of the bulk crystal in our DFT code, with a search for lower electronic states (30 atoms): 43 s on one H200."]}